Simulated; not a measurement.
{"formula": "In2Mo3O12", "space_group": "Pbcn", "property": "pair of antisites", "of": {"defect": "In and Mo on each other's sites", "charge": 0}, "method": {"name": "r²SCAN supercell, relaxed in a fixed cell", "program": "dft", "known_error": "It wasn't checked against measurement; in seven tests a larger cell changed it by up to 0.34 eV, and may change it by more where the two atoms aren't neighbours or leave their sites."}, "notes": ["Two nearby atoms of unlike elements, from among In and Mo, were exchanged in a supercell of 136 atoms that repeats every 13.7 Å, and all atoms were relaxed in the fixed cell.", "Only the neutral defect was calculated, though in a crystal with a gap a charged one may cost less.", "An element's sites are numbered in the order in which the structure lists them.", "The remaining notes are on the crystal's structure and ground state.", "In a wide-gap oxide of Ti, V, Nb, Ta, Mo or W, the gap in r²SCAN is typically 0 to 15% below the measured edge of absorption, by our tests."], "values": {"energy_to_exchange_two_nearby_atoms_eV": 4.96}, "structure": {"cell": {"a": 13.344, "b": 9.674, "c": 9.767}, "sites": [["In", "8d", 0.1193, 0.2492, 0.0373], ["Mo", "4c", 0, 0.9751, 0.25], ["Mo", "8d", 0.1456, 0.3998, 0.3789], ["O", "8d", 0.028, 0.3271, 0.4162], ["O", "8d", 0.0564, 0.1285, 0.8763], ["O", "8d", 0.0926, 0.0811, 0.1754], ["O", "8d", 0.141, 0.4198, 0.9033], ["O", "8d", 0.1755, 0.3666, 0.206], ["O", "8d", 0.2363, 0.3264, 0.4879]], "relaxed_in": "r²SCAN", "starting_structure": "a calculated one from the Materials Cloud three-dimensional crystals database, as copied in the data set Massive Atomic Diversity"}, "ground_state": {"method": "r²SCAN", "program": "dft", "energy_above_hull_meV_per_atom": 0, "magnetic_order": "none"}, "notes_on_the_results": {"notes": ["The cheapest pair is In–Mo1 (3.73 Å), whose exchange takes 4.96 eV.", "The mean distance to the atoms that were nearest to each site goes from 2.13 to 1.94 Å with Mo on In's site (6 O, which end at 1.73 to 2.11 Å) and from 1.76 to 2.09 Å with In on Mo1's site (4 O, which end at 1.95 to 2.27 Å). The distances that shorten by 0.4 Å or more, to under 3.6 Å, are 1 Mo–O from 2.14 to 1.73 Å, 1 Mo–O from 3.74 to 2.09 Å, 1 In–Mo from 3.66 to 3.24 Å, 1 Mo–O from 3.99 to 3.02 Å, 1 Mo–O from 4.30 to 3.56 Å, 1 O–O from 2.99 to 2.50 Å and 7 more, which may include new bonds. Besides, 2 O move by 1.0 to 1.2 Å.", "The crystal's gap in r²SCAN is 4.44 eV, and the swap leaves 4.0 electrons in it, about 0.4 eV above the valence band, and 2.0 electrons in it, about 0.8 eV above the valence band, and 6.0 electrons in it, about 1.4 eV above the valence band, and 2.0 empty states in it, about 2.8 eV above the valence band, and 2.0 empty states in it, about 3.2 eV above the valence band, and 2.0 empty states in it, about 3.5 eV above the valence band. Further empty levels lie down to about 0.1 eV under the conduction band.", "A learned potential (PET-OMat) finds the crystal itself ready to distort, which may be its own error, so DFT started from the undistorted crystal. Other minima weren't looked for, and one may be lower. Also relaxed: In–Mo2 (3.66 Å), 0.11 eV higher; In–Mo2 (3.91 Å), 0.29 eV higher; In–Mo2 (3.75 Å), 0.60 eV higher; In–Mo2 (3.78 Å), 0.64 eV higher; In–Mo1 (3.89 Å), 0.71 eV higher."]}, "run_times": {"this_property": ["The learned potential PET-OMat, relaxations of a supercell with an antisite pair (136 atoms, 6 defect positions): 4.2 min on 16 vCPUs (AMD EPYC).", "r²SCAN relaxation in a fixed cell, 7 runs (136 atoms, 4 k-points): from 2.1 min (9 steps) to 6.0 min (24 steps) on 16 vCPUs (AMD EPYC), summing to 27 min.", "r²SCAN single point, 17 runs: from 16 s (68 atoms, 8 k-points) to 2.7 min (136 atoms, 4 k-points, spin-polarised) on 16 vCPUs (AMD EPYC), summing to 28 min.", "Together these used 16 vCPU-hours.", "Its runs, timed or not, include those on the perfect crystal."]}}